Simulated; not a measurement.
{"formula": "YCu3Zn", "space_group": "I4mm", "property": "electric field gradients and quadrupole couplings", "method": {"name": "r²SCAN", "program": "dft", "known_error": "In our tests on 74 crystals, 83 quadrupole couplings of various elements lay typically 10% from the measured ones, and within 25% four times in five, though small ones can be far off."}, "notes": ["The gradients are for atoms at rest. Vzz is the tensor's principal value of largest size. A coupling is the size of eQVzz/h, for the isotope's tabulated quadrupole moment Q (Stone, IAEA, INDC(NDS)-0833, 2021). A site's number counts its element's sites in the structure's order."], "caution": "Some of these results are doubtful; see the notes after them.", "structure": {"cell": {"a": 3.883, "c": 10.689}, "sites": [["Y", "2a", 0, 0, 0], ["Cu", "2a", 0, 0, 0.3955], ["Cu", "4b", 0, 0.5, 0.2594], ["Zn", "2a", 0, 0, 0.6219]], "relaxed_in": "r²SCAN", "starting_structure": "a calculated one from the Alexandria database"}, "values": {"sites": {"Y": {"Vzz_1e21_V_per_m2": 3.12, "asymmetry": 0.0}, "Cu1": {"Vzz_1e21_V_per_m2": -2.18, "asymmetry": 0.0, "Vzz_axis": "along c (towards a neighbouring Zn)", "isotope": "63Cu", "quadrupole_coupling_size_MHz": 11.6, "highest_NQR_line_MHz": 5.8}, "Cu2": {"Vzz_1e21_V_per_m2": -1.31, "asymmetry": 0.99, "isotope": "63Cu", "quadrupole_coupling_size_MHz": 6.94, "highest_NQR_line_MHz": 4.0}, "Zn": {"Vzz_1e21_V_per_m2": -2.38, "asymmetry": 0.0, "isotope": "67Zn", "quadrupole_coupling_size_MHz": 7.02, "highest_NQR_line_MHz": 2.1}}}, "ground_state": {"method": "r²SCAN", "program": "dft", "energy_above_hull_meV_per_atom": 90, "magnetic_order": "none"}, "notes_on_the_results": {"notes": ["By Löwdin's projections, Cu1's d orbitals hold 9.75 electrons, and dxy + dx²−y² − (dxz + dyz)/2 − dz² is −0.01, with z along the axis of Vzz; Cu2's d orbitals hold 9.78 electrons, and dxy + dx²−y² − (dxz + dyz)/2 − dz² is +0.01, with z along the axis of Vzz. These counts move charge from anions to cations, so they compare only between sites with like neighbours, and to about 0.03 electron. A positive imbalance makes Vzz more positive, but uneven p orbitals, which aren't counted, often outweigh it.", "At Y and Zn, a coarser mesh of k-points may change the gradient by up to a quarter, or by 0.04 × 10²¹ V/m² where it is small.", "Where the asymmetry is near 1, Vzz's sign and axis say little."]}, "run_times": {"this_property": ["r²SCAN single point with electric field gradients, 2 runs (5 atoms): 45 s (2,304 k-points) and 1.7 min (5,400 k-points) on 4 vCPUs (Intel Xeon).", "r²SCAN single point (5 atoms, 1,125 k-points): 35 s on 4 vCPUs (Intel Xeon).", "Together these used 12 vCPU-minutes."]}}